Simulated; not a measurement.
{"formula": "Cs4PtS", "space_group": "P4/mmm", "property": "relaxed structure and formation energy", "method": {"name": "r²SCAN", "program": "our DFT code", "known_error": "On alloys and other crystals with few anions or none in our tests, it missed measured formation enthalpies by 0.05 eV per atom and volumes by 1.5% on average. Its competing phases and elements may have used any of our builds. Put on one zero, their energies agreed within 0.13 meV per atom in nine of ten, but about one magnetic run in fifty ended in another state."}, "notes": ["A learned potential took the relaxation's first steps, and DFT finished it. No distortion of lower symmetry was looked for, except any that an order of spins or orbitals brings, so the crystal may be unstable against one.", "The values with spin–orbit coupling rest on a further run, with no atom moved. All the others leave it out. In our tests on six compounds, our DFT code and VASP differed by 0.01 eV per atom on average in the coupling's effect on the formation energy.", "The hull is built from a list of measured and predicted phases of these elements, in the same method. Most of those were relaxed by a learned potential and then loosely by DFT, which in a few left the potential's cell as it was.", "In our tests the cohesive energies of 22 transition metals missed by 0.4 eV per atom on average, and a compound carries its elements' errors in proportion.", "The formation energy is relative to bcc Cs, fcc Pt and orthorhombic S₈.", "Our list of phases has no other structure of this formula, so none was compared.", "In an intermetallic compound, boride, carbide or silicide of a transition metal, the gap in r²SCAN can be too wide as well as too narrow.", "With spin–orbit coupling a gap in r²SCAN is usually too narrow, so it needn't be nearer the real one than the gap without."], "structure": {"cell": {"a": 5.763, "c": 8.118}, "sites": [["Cs", "4i", 0, 0.5, 0.2499], ["Pt", "1a", 0, 0, 0], ["S", "1d", 0.5, 0.5, 0.5]], "relaxed_in": "r²SCAN", "before_relaxation": {"source": "a calculated one from the Open Quantum Materials Database", "space_group": "P4/mmm", "cell": {"a": 5.816, "c": 8.196}, "sites": [["Cs", "4i", 0, 0.5, 0.2501], ["Pt", "1a", 0, 0, 0], ["S", "1d", 0.5, 0.5, 0.5]]}}, "values": {"formation_energy_eV_per_atom": -0.67, "energy_above_hull_meV_per_atom": 19, "cohesive_energy_eV_per_atom": 2.56, "band_gap_eV": 1.48, "gap_is_direct": true, "least_direct_gap_eV": 1.48, "density_g_per_cm3": 4.67, "volume_Å3_per_atom": 44.93, "magnetic_order": "none", "formation_energy_with_spin_orbit_eV_per_atom": -0.637, "band_gap_with_spin_orbit_eV": 1.09, "least_direct_gap_with_spin_orbit_eV": 1.09, "dimensions_of_bonding": 3, "is_polar": false, "nearest_neighbours_Å": {"Cs–Pt": 3.52, "Cs–S": 3.52}, "neighbours": {"Cs": "2 Pt at 3.52 Å, 2 S at 3.52 Å and 6 Cs (2 at 4.06 and 4 at 4.07 Å)", "Pt": "8 Cs at 3.52 Å [cube]", "S": "8 Cs at 3.52 Å [SCs₈ cube]"}, "lowest_mixture_of_other_formulas": [{"formula": "Cs2S", "space_group": "Fm-3m", "share_of_atoms": 0.5, "formation_energy_eV_per_atom": -1.229, "structure_is_by_analogy": true}, {"formula": "Cs2Pt3", "space_group": "C2/m", "share_of_atoms": 0.278, "formation_energy_eV_per_atom": -0.267, "structure_is_from": "Alexandria"}, {"formula": "Cs", "share_of_atoms": 0.222}], "energy_above_that_mixture_meV_per_atom": 19}, "notes_on_the_results": {"notes": ["The Cs₂S in the mixture lies 5 meV per atom below a measured form, which is in space group Pnma (COD 1525329).", "The relaxed crystal is itself among the listed phases, one from OQMD.", "No moments survive from a start with parallel spins.", "The band gap is direct, at Z."]}, "run_times": {"relaxation_and_ground_state": ["The learned potential PET-MAD, first guess at the structure, which DFT may not use (6 atoms): 14 s on 4 vCPUs (Intel Xeon).", "Our DFT code, r²SCAN single point, 2 runs (6 atoms, 36 k-points): 9 s (spin-polarised) and 10 s on 4 vCPUs (Intel Xeon).", "Our DFT code, r²SCAN relaxation, 2 runs (6 atoms): 6 s (36 k-points, 4 steps) and 9 s (150 k-points, 2 steps) on 4 vCPUs (Intel Xeon).", "Our DFT code, r²SCAN single point with band energies, 2 runs (6 atoms, 36 k-points): 10 s (bands at 35 k-points) and 19 s (bands at 65 k-points) on 4 vCPUs (Intel Xeon).", "Our DFT code, r²SCAN+SOC single point with band energies (6 atoms, 36 k-points, bands at 8 k-points): 15 s on 4 vCPUs (Intel Xeon).", "Our DFT code, r²SCAN+SOC single point with band energies (6 atoms, 36 k-points, with a search for the band edges over many further k-points): 10 s on 16 vCPUs (Intel Xeon).", "Together these used 8.8 vCPU-minutes."]}}